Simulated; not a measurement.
{"formula": "Y4AgBiS8", "space_group": "R3m", "property": "dielectric response", "method": {"name": "r²SCAN perturbation theory for the field, and r²SCAN+rVV10 finite displacements for the vibrations, at 0 K", "program": "dft", "known_error": "In our tests of r²SCAN on salts of Pb or Bi, without spin–orbit coupling, the static permittivity was typically 17% from the measured one and up to 68% (12 crystals), and no electronic permittivity under 10 was compared with a measurement."}, "notes": ["r²SCAN can greatly overstate the polar distortion of a salt of Pb or Bi, and the frequencies and the static permittivity may then be well off.", "The indices and the reflectance, at normal incidence, hold well below the gap and above the vibrations, and the polarisability is by Clausius and Mossotti's relation. A single permittivity is a mean over directions, and the single index and the reflectance follow from the mean electronic permittivity. The principal indices are listed lowest first, and the birefringence is their spread.", "Tensors have x along a and y in the plane of a and b, and a Born tensor is that of the atom at its site's listed position, with a row for each direction of the field. An element's sites are numbered in the structure's order.", "The listed frequencies are harmonic, at Γ and transverse, with each degenerate set given once. Stability away from Γ wasn't calculated.", "The static permittivity is for a cell that keeps its shape, so it leaves out any part from a piezoelectric strain.", "The remaining notes are on the crystal's structure and ground state.", "r²SCAN+rVV10 puts Cu's and Ag's filled d levels too high, so such a compound's gap is typically 0.6 to 1.1 eV too narrow, and can close.", "With spin–orbit coupling a gap in r²SCAN+rVV10 is usually too narrow, so it needn't be nearer the real one than the gap without."], "structure": {"cell": {"a": 7.982, "c": 19.795}, "sites": [["Ag", "3a", 0, 0, 0], ["Y", "3a", 0, 0, 0.2557], ["Y", "9b", 0.1708, 0.8292, 0.4626], ["Bi", "3a", 0, 0, 0.6383], ["S", "3a", 0, 0, 0.3885], ["S", "3a", 0, 0, 0.871], ["S", "9b", 0.1599, 0.8401, 0.7172], ["S", "9b", 0.1748, 0.8252, 0.2074]], "relaxed_in": "r²SCAN+rVV10", "starting_structure": "a calculated one from the Alexandria database"}, "values": {"static_permittivity": 13.4, "electronic_permittivity": 5.98, "ionic_permittivity": 7.39, "refractive_index": 2.45, "principal_refractive_indices": [2.425, 2.425, 2.486], "birefringence": 0.061, "reflectance_below_the_gap": 0.176, "electronic_polarisability_Å3_per_formula_unit": 54.2, "static_permittivity_tensor": [[12.7, 0, 0], [0, 12.7, 0], [0, 0, 14.8]], "electronic_permittivity_tensor": [[5.88, 0, 0], [0, 5.88, 0], [0, 0, 6.18]], "born_charges_e": [{"site": "Ag", "mean": 1.24, "tensor": [[1.3, 0, 0], [0, 1.3, 0], [0, 0, 1.11]]}, {"site": "Y1", "mean": 3.65, "tensor": [[3.85, 0, 0], [0, 3.85, 0], [0, 0, 3.23]]}, {"site": "Y2", "mean": 3.56, "tensor": [[4.02, -0.78, -0.49], [-0.78, 3.13, 0.28], [-0.61, 0.35, 3.53]]}, {"site": "Bi", "mean": 4.13, "tensor": [[3.51, 0, 0], [0, 3.51, 0], [0, 0, 5.36]]}, {"site": "S1", "mean": -2.45, "tensor": [[-2.16, 0, 0], [0, -2.16, 0], [0, 0, -3.03]]}, {"site": "S2", "mean": -2.3, "tensor": [[-2.33, 0, 0], [0, -2.33, 0], [0, 0, -2.26]]}, {"site": "S3", "mean": -2.3, "tensor": [[-2.27, 0.07, -0.47], [0.07, -2.19, 0.27], [-0.18, 0.11, -2.45]]}, {"site": "S4", "mean": -2.68, "tensor": [[-3.0, 0.44, 0.18], [0.44, -2.49, -0.1], [0.09, -0.05, -2.55]]}], "infrared_active_frequencies_cm-1": [48, 61, 65, 92, 94, 100, 149, 163, 174, 177, 198, 208, 208, 210, 233, 247, 256, 281, 284, 299, 309, 311, 347], "permittivity_that_each_adds": [0.0, 0.41, 0.0, 0.04, 0.0, 0.02, 1.82, 0.13, 0.46, 0.3, 0.79, 1.95, 0.09, 0.01, 0.0, 0.1, 0.06, 0.25, 0.22, 0.3, 0.45, 0.0, 0.01], "other_optical_frequencies_cm-1": [57, 200, 215], "highest_polar_longitudinal_frequency_cm-1": 352}, "ground_state": {"method": "r²SCAN+rVV10", "program": "dft", "energy_above_hull_meV_per_atom": 63, "magnetic_order": "none"}, "notes_on_the_results": {"notes": ["Of the 7.39 that the ions add to the mean permittivity, 1.95 comes from the vibration at 208 cm⁻¹ (kinetic energy 72% S and 28% Y), 1.82 from that at 149 cm⁻¹ (66% S and 23% Bi) and 0.79 from that at 198 cm⁻¹ (92% S). The lowest vibration that adds 0.1 or more is at 61 cm⁻¹ (79% Ag and 12% Y), and adds 0.41. The polar vibrations' mean frequency, weighted by what each adds and taken over inverse squares, is 154 cm⁻¹.", "The lowest optical vibration's kinetic energy is 46% Bi, 35% Y and 18% S, and the highest one's 99% S."]}, "run_times": {"this_property": ["r²SCAN+rVV10 finite-difference Γ-point phonons with their ground state (14 atoms, 50 k-points): 2.8 min on 16 vCPUs (Intel Xeon).", "r²SCAN DFPT permittivity and Born charges with their ground state (14 atoms, 50 k-points, further k-points of its own for the field's response): 22 s on 16 vCPUs (AMD EPYC).", "Together these used 51 vCPU-minutes."]}}